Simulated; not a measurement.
{"step": "SiH2CH3* → SiHCH3* + H*", "face": "W(110)", "about": "Part of a network of reactions for the thermal atomic layer deposition of W on itself. The slab was cut from the crystal at rev-vdW-DF2's lattice (a = 3.172 Å), and is 6.7 Å thick, with its lowest 50% of atoms held. In rev-vdW-DF2's tests of this slab with Cl, CO and an adatom, a finer k-mesh than the energies' moved an energy of adsorption by up to 0.04 eV (2.1%), a wider cell (where the site was the same) by 0.010 eV (0.5%), and more held layers by 0.02 eV (0.8%), where the percentages are of those energies' mean size.", "method": "Plane-wave PAW DFT in our DFT code. rev-vdW-DF2 made the structures and vibrations, from starts that learned potentials proposed, and r²SCAN+rVV10, optB88-vdW and RPBE are single points on those structures. optB88-vdW is close kin to rev-vdW-DF2, so their agreement shows little, and RPBE has no dispersion, so it binds large fragments too weakly. A star marks what is adsorbed. Each fragment is alone in its cell on a clean face, where a film that grows is crowded and rough. Energies are electronic, with no zero-point energy unless they say so. The slab is W64, with its lowest 32 atoms held, in a cell of 1.14 nm² by 25 Å, with a dipole correction. Its k-mesh is 3×3 for structures and 3×3 for energies, which are extrapolated from a Gaussian smearing of 0.2 eV. Each energy had a search for lower electronic states. rev-vdW-DF2's also tested for a magnet, and the other methods have spin only where it found one. Wavenumbers are with the slab held still, so by the reduced mass the stretch of a bond to one of its atoms is too low, by up to about half where that atom is much the lighter. Reactants and products are each at their lowest found, and apart, from runs that aren't among those timed here. Atoms count as bonded within 1.22 times the sum of their covalent radii plus 0.1 Å, and hollows of different stacking aren't told apart.", "search": "The learned potential PET-MAD began 18 scans and 40 guesses with the bonds half made, and refined the lowest, which it also tried at 24 other places. Another learned potential climbed from 32 copies of the lowest tops. DFT tried 3 of the lowest paths, and a lower one may exist. Moves between sites and conformers are taken to be faster than the step. One calculator jumped between all these structures, which is the likely cause of any warning on its trajectory's energy.", "known_errors": ["Against 15 barriers of small molecules on Ru, Rh, Ir and NiAl, derived from measurements (three are those of functionals that match molecular beams, one of them RPBE), the mean absolute error was 0.41 eV (46% of the mean size) in rev-vdW-DF2, 0.50 (55%) in r²SCAN+rVV10, 0.35 (39%) in optB88-vdW and 0.16 (18%) in RPBE. On average rev-vdW-DF2 put the 7 from the gas 0.56 eV (77%) too low, the 5 splittings on the surface 0.29 eV (31%) too low and the 3 recombinations 0.28 eV (22%) too high. In rev-vdW-DF2, 29 differences between them of over 0.2 eV (0.87 on average) were 58% off, and 86% had the right sign. So rev-vdW-DF2 missed our pass mark (0.2 eV and 25%, with differences under 50% off and 85% right in sign). RPBE met it. Trends between faces are barely tested. No measured case had a halogen, a precursor or a large ligand, or was on Mo or a silicide.", "A random 162 steps were searched again on PET-MAD alone, about three times as hard and from another seed. In rev-vdW-DF2 its top was over 0.1 eV lower (about 14% of a typical barrier) in 24, and that much higher in 11. Only 10 of the lower ones were converged saddles that lead to the products, and those were at most 0.5 eV lower.", "As a test of the program alone, VASP made r²SCAN+rVV10 single points on the same structures for 1099 steps of smaller fragments without spin. Its barriers differed from our DFT code's by a mean 0.004 eV (0.6% of their mean size), and by at most 0.03."], "outcome": "The top is a saddle that was converged on DFT's forces, with a negative curvature along its mode. DFT relaxations from its two sides gave the structures before and after it. Those could stop at 0.05 eV/Å, so either may be a shelf and no true minimum.", "top_above_the_reactants_eV": {"rev-vdW-DF2": 0.04, "r²SCAN+rVV10": 0.04, "optB88-vdW": 0.05, "RPBE": 0.04, "range": "0.01 eV, of values near zero (0.01 eV without RPBE)"}, "reaction_energy_eV": {"rev-vdW-DF2": -0.36, "r²SCAN+rVV10": -0.45, "optB88-vdW": -0.33, "RPBE": -0.38, "range": "0.12 eV, 32% of their mean size (0.12 eV without RPBE)", "signs": "agree"}, "rates": {"about": "By transition-state theory, at kT/h over the highest in free energy of the top and the two sides, with no tunnelling, diffusion or count of equivalent paths. Where two fragments meet, a constant is per site, and is to be multiplied by both coverages. The adsorbate's atoms vibrate harmonically on a rigid slab, with imaginary modes and those under 50 cm⁻¹ raised to that, which understates the entropy of what is loosely bound.", "°C": [200, 300, 400], "forward": "In every method its free energy only falls, so it's at the theory's ceiling of kT/h, about 1e13 per s.", "backward": {"rev-vdW-DF2_zero_point_change_to_the_top_eV": -0.03, "rev-vdW-DF2_prefactor_over_the_top_at_300_°C_per_s": "5.0e+12", "log10_rate_constant_per_s": {"rev-vdW-DF2": [8.3, 9.1, 9.7], "r²SCAN+rVV10": [7.4, 8.3, 9.0], "optB88-vdW": [8.6, 9.3, 9.9], "RPBE": [8.1, 8.9, 9.5], "range": [1.2, 1.0, 0.9], "range_without_RPBE": [1.2, 1.0, 0.9]}}}, "in_rev-vdW-DF2": {"apart": {"SiH2CH3*": "Si to 3 W; H to 1 W (×2)", "SiHCH3*": "Si to 4 W; H to 1 W", "H*": "H to 3 W"}, "along_the_path": {"before": {"eV_against_the_top_on_the_structures_mesh": -0.05, "parting_Si5–H7_Å": 1.77, "bonded": "Si to 3 W; H to 1 W (×2)"}, "top": {"eV_against_the_top_on_the_structures_mesh": 0.0, "parting_Si5–H7_Å": 2.23, "bonded": "Si to 3 W; H to 1 W (×2)"}, "after": {"eV_against_the_top_on_the_structures_mesh": -0.39, "parting_Si5–H7_Å": 3.3, "bonded": "Si to 4 W; H to 1 W; H to 2 W"}}, "at_the_top": {"bonds_to_the_slab_Å": {"Si5–W(s)": [2.51, 2.53, 2.58], "H6–W(s)": [1.83], "H7–W(s)": [1.79]}, "own_bonds_Å": {"C1–H2": 1.1, "C1–H3": 1.1, "C1–H4": 1.1, "C1–Si5": 1.87, "Si5–H6": 1.73}, "bader_charge_e": -0.54, "bader_charges_e": {"C1": -0.71, "H2": 0.03, "H3": 0.03, "H4": 0.03, "Si5": 0.96, "H6": -0.53, "H7": -0.35}, "work_function_eV": {"clean": 5.02, "with_it": 4.62}, "d_band_centre_of_the_bonded_atoms_when_clean_eV": 0.0, "largest_move_of_a_slab_atom_Å": 0.11, "wavenumbers_cm-1": "413i 92 105 127 179 228 283 314 395 712 745 757 1016 1222 1393 1400 1590 1691 2948 3029 3036", "structure_Å": "C1 0.00 0.00 3.76; H2 -0.94 -0.35 4.21; H3 0.82 -0.63 4.12; H4 0.19 1.04 4.08; Si5 -0.11 -0.08 1.89; H6 -0.64 -1.73 1.87; H7 -2.01 1.08 1.85; W(s) -1.65 0.97 0.10; W(s) -0.73 -1.68 0.04; W(s) 1.16 0.99 0.01"}}, "run_times": ["a search for a fragment's poses with the learned potential PET-MAD (71 atoms): 151 s on 16 vCPUs (Intel Xeon).", "a search for a step's saddles with the learned potential PET-MAD (71 atoms): 485 s on 16 vCPUs (AMD EPYC).", "rev-vdW-DF2 search for a saddle and its ends in our DFT code, with the learned potential PET-MAD choosing the steps (71 atoms): 1,272 s on 16 vCPUs (AMD EPYC).", "rev-vdW-DF2 relaxation of a slab in our DFT code (64 atoms): 78 s on 16 vCPUs (Intel Xeon).", "rev-vdW-DF2 single point on a slab in our DFT code, with a search for lower electronic states, 3 runs (64 to 71 atoms): 122 to 659 s each on 16 vCPUs (AMD EPYC, Intel Xeon).", "r²SCAN+rVV10 single point on a slab in our DFT code, with a search for lower electronic states, 2 runs (64 to 71 atoms): 151 to 709 s each on 16 vCPUs (AMD EPYC, Intel Xeon).", "optB88-vdW single point on a slab in our DFT code, with a search for lower electronic states, 2 runs (64 to 71 atoms): 45 to 121 s each on 16 vCPUs (AMD EPYC, Intel Xeon).", "RPBE single point on a slab in our DFT code, with a search for lower electronic states, 2 runs (64 to 71 atoms): 29 to 163 s each on 16 vCPUs (AMD EPYC, Intel Xeon).", "searches for saddles and their ends with a learned potential, and not DFT (71 atoms): 21 s on one shared H100.", "rev-vdW-DF2 force constants of an adsorbate by finite differences in our DFT code, 2 runs (71 atoms): 418 to 1,843 s each on 16 vCPUs (AMD EPYC, Intel Xeon)."]}